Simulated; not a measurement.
{"formula": "K2LiTl3I6", "space_group": "C2/m", "property": "orbital make-up of the electronic states", "method": {"name": "r²SCAN+rVV10, with Löwdin's projections of the states", "program": "our DFT code", "known_error": "In our tests on 61 crystals, our DFT code and VASP agreed within 0.05 eV on a centre and 1 point on a share nine times in ten, but another choice of orbitals often changes a share by 10 to 60% of itself, and typically moves a centre by 0.1 eV, or by 0.3 for an early metal's d and 0.7 for a metal's p."}, "notes": ["Our DFT code projects the states on free atoms' orbitals, made orthogonal by Löwdin's method, and our own script averages over energy, so counts and shares are approximate.", "A shell's centre is the mean energy of the middle 80% of its filled states, over all its element's atoms, and its marks are the means around their 10% and 90% points. Its count includes its share of the bonds, so a formally empty shell has one too.", "Energies are from the valence-band top, and states are counted down to −17 eV. A shell may have gaps between its marks, so its centre is a mean and needn't be a level. Weight in a distant band can pull a mark far out, and the centre too.", "The shares of the highest filled and the lowest empty state are means over any states that are degenerate with them. Those within 0.3 eV can differ, since a flatter band nearby can outweigh that state.", "The rest of the states lies in shells that aren't named, such as most elements' outer s, or in no orbital, as between the atoms. Most metals' empty p shells aren't projected on, so their neighbours' counts and shares take in part of that weight.", "These states are calculated without spin–orbit coupling, which would split I 5p and Tl 6p.", "The remaining notes are on the crystal's structure and ground state.", "Without spin–orbit coupling, the gap in r²SCAN+rVV10 of a halide of Tl or Pb is typically about 10% too narrow.", "With spin–orbit coupling a gap in r²SCAN+rVV10 is usually too narrow, so it needn't be nearer the real one than the gap without."], "structure": {"cell": {"a": 8.384, "b": 14.271, "c": 8.413, "beta": 109.17}, "sites": [["K", "4g", 0, 0.3378, 0], ["Li", "2a", 0, 0, 0], ["Tl", "2d", 0, 0.5, 0.5], ["Tl", "4h", 0, 0.1782, 0.5], ["I", "4i", 0.2262, 0, 0.7481], ["I", "8j", 0.2238, 0.1515, 0.2244]], "relaxed_in": "r²SCAN+rVV10", "starting_structure": "a calculated one from the Alexandria database"}, "values": {"filled_shells": {"K 3p": {"electrons_per_atom": 6.0, "centre_eV": -13.03, "lower_mark_eV": -13.1, "upper_mark_eV": -12.8}, "Tl 6s": {"electrons_per_atom": 2.0, "centre_eV": -4.03, "lower_mark_eV": -4.8, "upper_mark_eV": -0.5}, "Tl 6p": {"electrons_per_atom": 0.9, "centre_eV": null, "lower_mark_eV": null, "upper_mark_eV": -1.2}, "I 5p": {"electrons_per_atom": 5.5, "centre_eV": -1.44, "lower_mark_eV": -2.7, "upper_mark_eV": -0.6}}, "shares_within_0.3_eV_of_the_valence_band_top_percent": {"I 5p": 77, "Tl 6s": 21, "Tl 6p": 1, "the rest": 2}, "shares_within_0.3_eV_of_the_conduction_band_bottom_percent": {"Tl 6p": 70, "I 5p": 10, "Tl 6s": 1, "the rest": 19}, "shares_of_the_highest_filled_state_percent": {"I 5p": 78, "Tl 6s": 21, "the rest": 1}, "shares_of_the_lowest_empty_state_percent": {"Tl 6p": 65, "I 5p": 1, "the rest": 34}}, "ground_state": {"method": "r²SCAN+rVV10", "program": "our DFT code", "energy_above_hull_meV_per_atom": 33, "magnetic_order": "none"}, "notes_on_the_results": {"notes": ["Part of Tl 6p lies far down, among the s bands, which pull its lower mark down to −11.7 eV, and can pull its centre too, which comes out at −3.26 eV, so neither is given as a value.", "The highest energy at which K 3p holds most of the states is −12.94 eV, and the next band begins 0.95 eV above that."]}, "run_times": {"this_property": ["Our DFT code, r²SCAN+rVV10 single point with density of states (12 atoms, 4×4×4 k-mesh, 448-point k-mesh for the density of states): 78 s on 16 vCPUs (Intel Xeon)."]}}